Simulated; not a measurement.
{"formula": "Zr6Ru5Ir", "space_group": "Immm", "property": "Mössbauer parameters", "of": {"nucleus": "99Ru"}, "method": {"name": "r²SCAN", "program": "dft", "known_error": "In our tests its isomer shifts missed 11 measured ones by 0.06 mm/s on average, of a range of 1.9."}, "notes": ["The parameters are for atoms at rest. Velocities are for the γ ray of 89.4 keV. The coupling is eQVzz, for the excited level's tabulated quadrupole moment Q of +231 mb (Stone, IAEA, INDC(NDS)-0833, 2021). A site's number counts its element's sites in the structure's order.", "The isomer shift is against Ru metal, from the density at the nucleus by a straight line that is fitted to the measured shifts of 11 sites. Four of those are complex ions, which we calculated in salts of our own choice. We haven't compared this nucleus's calculated couplings with measured ones.", "Spin–orbit coupling is left out, which can move the gradients at and beside Ir. In our tests it moved some heavy elements' by next to nothing, and Bi's in Bi₂Se₃ by over half."], "values": {"sites": {"Ru1": {"isomer_shift_mm_per_s": -0.08, "quadrupole_coupling_mm_per_s": 0.22, "Vzz_1e21_V_per_m2": 2.86, "asymmetry": 0.15, "Vzz_axis": "along b"}, "Ru2": {"isomer_shift_mm_per_s": -0.05, "quadrupole_coupling_mm_per_s": -0.02, "Vzz_1e21_V_per_m2": -0.26, "asymmetry": 0.53, "Vzz_axis": "along b"}, "Ru3": {"isomer_shift_mm_per_s": -0.08, "quadrupole_coupling_mm_per_s": -0.11, "Vzz_1e21_V_per_m2": -1.45, "asymmetry": 0.09, "Vzz_axis": "along b"}}, "mean_isomer_shift_mm_per_s": -0.07}, "structure": {"cell": {"a": 4.61, "b": 6.545, "c": 13.828}, "sites": [["Zr", "4g", 0, 0.2478, 0], ["Zr", "8l", 0, 0.2511, 0.3325], ["Ru", "2b", 0, 0.5, 0.5], ["Ru", "4i", 0, 0, 0.1667], ["Ru", "4j", 0.5, 0, 0.3337], ["Ir", "2c", 0.5, 0.5, 0]], "relaxed_in": "r²SCAN", "starting_structure": "a calculated one from the Alexandria database"}, "ground_state": {"method": "r²SCAN", "program": "dft", "energy_above_hull_meV_per_atom": 17, "magnetic_order": "none"}, "notes_on_the_results": {"notes": ["By Löwdin's projections, Ru1's d orbitals hold 7.45 electrons, and dxy + dx²−y² − (dxz + dyz)/2 − dz² is −0.02, with z along the axis of Vzz; Ru2's d orbitals hold 7.43 electrons, and dxy + dx²−y² − (dxz + dyz)/2 − dz² is 0.00, with z along the axis of Vzz; Ru3's d orbitals hold 7.44 electrons, and dxy + dx²−y² − (dxz + dyz)/2 − dz² is 0.00, with z along the axis of Vzz. These counts move charge from anions to cations, so they compare only between sites with like neighbours, and to about 0.03 electron. A positive imbalance makes Vzz more positive, but uneven p orbitals, which aren't counted, often outweigh it."]}, "run_times": {"this_property": ["r²SCAN single point with electric field gradients, 2 runs (12 atoms): 12 s (432 k-points) and 22 s (960 k-points) on 16 vCPUs (AMD EPYC).", "r²SCAN single point (12 atoms, 480 k-points): 17 s on 16 vCPUs (AMD EPYC).", "Together these used 14 vCPU-minutes."]}}